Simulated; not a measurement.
{"formula": "AlPO4", "space_group": "Cmcm", "property": "effective masses", "method": {"name": "r²SCAN without spin–orbit coupling or phonons, as the bare bands' conductivity masses, averaged over each edge's carriers at 300 K", "program": "The DFT code and BoltzTraP2 26.3.1", "known_error": "In our tests against HSE06 with spin–orbit coupling, r²SCAN's mean masses were 8% off for the electrons of 12 semiconductors and 13% off for the holes of nine, which were mostly too light."}, "notes": ["A carrier's mass is the harmonic mean over directions.", "The distance to the next band is the least at one k-point, among the states within 0.1 eV of the edge.", "Coordinates of k are in the reciprocal axes of the conventional cell.", "The remaining notes are on the crystal's structure and ground state.", "A real form can lie above another if it is made at high pressure or temperature. DFT can also misrank two forms, as r²SCAN puts rutile above anatase, and hcp Co above bcc.", "The gap in r²SCAN is typically 20 to 30% too narrow, by our tests."], "caution": "The crystal's structure or ground state is in some doubt; see the notes after the results.", "structure": {"cell": {"a": 5.109, "b": 7.568, "c": 5.994}, "sites": [["Al", "4a", 0, 0, 0], ["P", "4c", 0, 0.3472, 0.25], ["O", "8f", 0, 0.2364, 0.0414], ["O", "8g", 0.2494, 0.4688, 0.25]], "relaxed_in": "r²SCAN", "starting_structure": "a calculated one from the Materials Project"}, "values": {"electron_mass_mₑ": 0.46, "electron_masses_by_direction_mₑ": {"along a": 0.42, "along b": 0.48, "along c": 0.48}, "electron_density_of_states_mass_mₑ": 0.45, "effective_density_of_conduction_states_at_300_K_per_cm3": 7.7e+18, "conduction_bottom_at": "Γ", "distance_to_the_next_conduction_band_eV": 2.64, "hole_mass_mₑ": 2.1, "hole_masses_by_direction_mₑ": {"along a": 1.0, "along c": 3.2, "along b": 6.9}, "hole_density_of_states_mass_mₑ": 2.9, "effective_density_of_valence_states_at_300_K_per_cm3": 1.2e+20, "valence_top_at": "zone-boundary point k = (0, 1, 0)", "distance_to_the_next_valence_band_eV": 0.34}, "ground_state": {"method": "r²SCAN", "program": "dft", "energy_above_hull_meV_per_atom": 55, "magnetic_order": "none"}, "notes_on_the_results": {"notes": ["The remaining notes are on the crystal's structure and ground state.", "The crystal lies 55 meV per atom above another structure of this formula, a measured one (COD 9010367) in space group P3_121."]}, "run_times": {"this_property": ["r²SCAN single point with band energies, 2 runs (12 atoms, 96 k-points): 8 s (bands at 29 k-points) and 12 s (bands at 90 k-points) on 4 vCPUs (AMD EPYC).", "r²SCAN single point with band energies, 4 runs (12 atoms, 96 k-points): from 6 s (bands at 256 k-points) to 7 s (bands at 320 k-points) on 16 vCPUs (AMD EPYC), summing to 25 s.", "BoltzTraP2, band interpolation and Boltzmann transport (12 atoms, 4 bands, 586 irreducible k-points): 37 s on 4 vCPUs (AMD EPYC).", "Together these used 10 vCPU-minutes."]}}